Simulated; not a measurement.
{"formula": "InGa3N4", "space_group": "P-43m", "property": "point defect", "of": {"defect": "Mg on Ga's site"}, "method": {"name": "HSE06 supercell at one k-point, with the atoms held where r²SCAN left them after a search in PBEsol, and corrected for its size", "program": "VASP 6.6.1, with our DFT code for the band gap and the permittivities, and pydefect 0.10.1 for the correction", "known_error": "Only two deep acceptors' levels were checked, which were 0.06 and 0.13 eV deeper than measured."}, "notes": ["Charges from +1 to −1 were calculated, in a supercell of 72 atoms whose images lie 10.3 Å apart. There, at one mean-value k-point, away from Γ, VASP relaxed eight defect structures with PBEsol, and then, with r²SCAN, the best at each charge that the defect held. A relaxation stops, often at its first step in the second functional, once it is predicted to gain under 4 meV more in the first or 8 meV in the second, and that gain is counted. One that runs out of steps may have up to 50 meV left. The size correction (after Kumagai and Oba) uses a static permittivity of 11.0.", "Only the nearest neighbours are listed, so longer bonds may be left out.", "A shallow level's depth isn't the hybrid's own, since the model takes its mass and permittivity from the study in r²SCAN.", "The remaining notes are on the crystal's structure and ground state.", "The gap in r²SCAN is typically 20 to 30% too narrow, by our tests."], "caution": "Some of these results are doubtful; see the notes after them.", "values": {"host_band_gap_eV": 2.14, "stable_charges": [0, -1], "transition_levels": [{"charges": "0/-1", "above_valence_band_eV": 0.14, "below_conduction_band_eV": 2.0, "kind": "shallow acceptor"}]}, "structure": {"cell": {"a": 4.623}, "sites": [["In", "1a", 0, 0, 0], ["Ga", "3c", 0, 0.5, 0.5], ["N", "4e", 0.2645, 0.2645, 0.2645]], "relaxed_in": "r²SCAN", "starting_structure": "a calculated one from the Alexandria database"}, "ground_state": {"method": "r²SCAN", "program": "our DFT code", "energy_above_hull_meV_per_atom": 55, "magnetic_order": "none"}, "notes_on_the_results": {"notes": ["VASP then ran HSE06 on two of the defect's structures and on the perfect cell, with the atoms held. Those are the states that were stable in r²SCAN or might become so, and the hybrid hasn't tested any other charge. The valence-band top is the perfect cell's highest level, moved by r²SCAN's step from its k-point to the true top, and the gap of 2.1 eV is HSE06's by our DFT code.", "As the Fermi level rises through the gap, the defect's charge goes from 0 to −1. (0/−1) is shallow: no deeper state of its hole was found, and a hydrogen-like model with a calculated band mass of 1.2 free-electron masses binds it by roughly 0.14 eV. No positive state was found to be stable in the gap.", "Counting from the valence-band top, the study from r²SCAN's energies, in the same gap, has (0/−1) shallow, about 0.14 eV from the valence-band top by a hydrogen-like model.", "At a charge of −1, it has 4 N at 2.05 Å, where Ga had 4 N at 1.97 Å.", "In HSE06 some of the charge is in a band at a charge of 0, so that state is left out.", "These further numbers aren't settled. A state at a charge of 0 isn't counted, since some of the charge is in a band. If it is counted, then by HSE06's own states, at 0 and −1, (0/−1) lies 0.33 eV above the valence-band top. The energy of so spread a hole depends on the cell. At its one k-point, the perfect crystal's highest filled level lies 0.06 eV below the valence-band top, and the hole gains up to 0.15 eV by exchange with itself."]}, "run_times": {"this_property": ["Our DFT code, r²SCAN single point (8 atoms, 5×5×5 k-mesh): 5 s on 4 vCPUs (Intel Xeon Platinum 8375C).", "Our DFT code, HSE06 single point (8 atoms, 128 k-points): 11 s on 16 vCPUs (AMD EPYC).", "Our DFT code, r²SCAN single point with band energies (8 atoms, 256 k-points, bands at 4 k-points): 3 s on 4 vCPUs (Intel Xeon 6975P-C).", "Our DFT code, r²SCAN DFPT Γ-point phonons, permittivity and Born charges with their ground state (8 atoms, 256 k-points, further k-points of its own for the field's response): 55 s on 4 vCPUs (Intel Xeon 6975P-C).", "pydefect, finite-size charge corrections, 11 runs: 2 to 3 s each on 4 vCPUs (AMD EPYC), summing to 26 s.", "Its runs, timed or not, include those on the perfect crystal, and the semilocal search for the defect's structures."]}}